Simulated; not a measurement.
{"formula": "Hf6MnGe2", "space_group": "P-62m", "property": "Bader charges", "method": {"name": "r²SCAN, with Bader's analysis of the density", "program": "our DFT code", "known_error": "In our tests on over 100 crystals, our DFT code's and VASP's mean charges of an element differed by 0.01 e in the median, and by about 0.3 e at most, in perchlorates, where our DFT code's match a calculation with all the electrons."}, "notes": ["Sites are numbered by element in the order of the structure's list, and are given only where an element's atoms differ by 0.05 e or more.", "A Bader charge is not an oxidation state: in a salt it's usually smaller, and in an alloy it also counts how the atoms share the space.", "Our own script averages the atoms' charges, and gives any maximum of the density on a bond between two like atoms of a non-metal or metalloid to those atoms.", "Electrons between the atoms, as in an electride, count as an atom's unless the density has a maximum there.", "The values leave out spin–orbit coupling.", "The remaining notes are on the crystal's structure and ground state.", "r²SCAN can give a metal moments that are too large, or that the real one lacks, and can choose the wrong order."], "values": {"mean_charges_e": {"Hf": 0.99, "Mn": -2.02, "Ge": -1.95}, "charges_of_unlike_sites_e": {"Hf1": 1.1, "Hf2": 0.87}, "mean_basin_volumes_Å3": {"Hf": 17.2, "Mn": 21.2, "Ge": 24.9}}, "structure": {"cell": {"a": 7.382, "c": 3.688}, "sites": [["Hf", "3f", 0.4056, 0, 0], ["Hf", "3g", 0.7508, 0, 0.5], ["Mn", "1a", 0, 0, 0], ["Ge", "2d", "1/3", "2/3", 0.5]], "relaxed_in": "r²SCAN", "starting_structure": "a calculated one from the Alexandria database"}, "ground_state": {"method": "r²SCAN", "program": "our DFT code", "energy_above_hull_meV_per_atom": 63, "magnetic_order": "ferromagnetic"}, "run_times": {"this_property": ["Our DFT code, r²SCAN single point with Bader charges (9 atoms, 672 k-points, spin-polarised): 4.2 min on 4 vCPUs (AMD EPYC)."]}}